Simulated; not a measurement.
{"formula": "Zr2TeS3", "space_group": "C2/m", "property": "refractive index and optical absorption", "method": {"name": "r²SCAN+rVV10 by independent particles, moved to HSE06's gap, without excitons, local fields, phonons or spin–orbit coupling", "program": "dft", "known_error": "In our tests on 54 crystals with direct gaps over 1.2 eV, it missed the refractive index measured below the gap by 3% on average, while Abbe numbers were about a quarter too high, and absorption near the edge was often only half the measured."}, "caution": "Some of these results are doubtful; see the notes after them.", "structure": {"cell": {"a": 14.169, "b": 3.753, "c": 12.967, "beta": 117.4}, "sites": [["Zr", "4i", 0.2526, 0, 0.1232], ["Zr", "4i", 0.2458, 0, 0.6203], ["Te", "4i", 0.1009, 0, 0.2159], ["S", "4i", 0.139, 0, 0.7347], ["S", "4i", 0.3622, 0, 0.5125], ["S", "4i", 0.3618, 0, 0.014]], "relaxed_in": "r²SCAN+rVV10", "starting_structure": "a calculated one from the Alexandria database"}, "values": {"refractive_index_at_long_wavelengths": 3.38, "electronic_permittivity": 11.4, "refractive_index_at_589_nm": 3.92, "refractive_index_at_589_nm_by_polarisation": {"along b": 2.87, "nearly perpendicular to the bc plane": 3.5, "at 8° from c": 5.13}, "birefringence_at_long_wavelengths": 0.997, "birefringence_at_589_nm": 2.251, "abbe_number": null, "onset_of_direct_absorption_at_1_per_μm_eV": 0.97, "onset_above_band_gap_eV": 0.52, "onset_of_direct_absorption_at_10_per_μm_eV": 1.21, "direct_absorption_at_589_nm_per_μm": 31, "efficiency_of_an_ideal_solar_cell_0.5_μm_thick_by_direct_absorption_percent": 9.0}, "ground_state": {"method": "r²SCAN+rVV10", "program": "dft", "energy_above_hull_meV_per_atom": 12, "magnetic_order": "none"}, "notes_on_the_results": {"notes": ["Every transition is moved up by 0.30 eV, which makes the least direct gap 0.57 eV, as in HSE06. The band gap in HSE06 is 0.45 eV, and without phonons nothing is absorbed between the two.", "The transition across r²SCAN+rVV10's least direct gap, at Γ, is forbidden or nearly so: its Kane energy 2|p|²/m is under 0.01 eV. The first transition at that point whose mean Kane energy is 1 eV or more lies 0.58 eV higher.", "Direct absorption that is under 1 per μm, but can still matter in a thick piece, begins at the least direct gap of 0.57 eV.", "Some polarisation reaches 1 per μm at 0.91 eV, and at 1.74 eV all of them do, a spread of 0.84 eV. The first polarisation lies along b and the last perpendicular to the bc plane, 90° apart.", "Up to 8 eV, the mean ε₂, smoothed, has peaks of 12 at 2.2 eV, 8.7 at 3.2 eV and 9.5 at 5.2 eV.", "Light of 589 nm lies above the direct gap, so the index there is the real part of a complex one, which we haven't tested and which can change fast with the wavelength. The mean index doesn't rise from 656 nm to 486, where it is 3.62 and 2.65, so it has no Abbe number.", "Sunlight (AM1.5G) offers 66.8 mA/cm² above the band gap of 0.45 eV, of which a film 500 nm thick on a mirror, with no reflection at its front, absorbs 51.2 by direct transitions. With only the radiative loss of a perfect absorber with that gap, a film's efficiency would be 9.0%. That is as uncertain as the absorption near the edge.", "The shift exceeds the gap that it corrects, so the strength of the absorption near the edge is uncertain. Local fields would lower the index and the absorption most for light polarised perpendicular to its layers. In our tests on four layered semiconductors, that index less the one within the layers was 0.2 to 0.6 too high, so a large birefringence may be half the real one, and a small one many times too small or of the wrong sign. If p, d or f levels of Te form a band edge, spin–orbit coupling mixes them, which can brighten a weak or forbidden transition, though not one that parity forbids, and can shrink the spread between polarisations.", "Spin–orbit coupling, which is left out, narrows the band gap by 0.06 eV, but hardly changes the least direct one.", "The onsets share the error of HSE06's gap. In our tests on 27 semiconductors to which it gave under 1 eV, HSE06 missed the measured gap by 0.2 eV on average.", "The remaining notes are on the crystal's structure and ground state.", "In r²SCAN+rVV10, a gap as narrow as this crystal's is often half the real one, or less."]}, "run_times": {"this_property": ["HSE06 single point with band energies, 2 runs (12 atoms, 54 k-points): 30 s (bands at 4 k-points) and 33 s (bands at 5 k-points) on 16 vCPUs (AMD EPYC).", "r²SCAN+rVV10 single point with independent-particle optics, 2 runs (12 atoms, 135 k-points): 19 s (1 k-point for the optics, 36 empty bands) and 4.6 min (76 empty bands) on 16 vCPUs (AMD EPYC).", "Together these used 95 vCPU-minutes."]}}